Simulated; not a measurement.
{"material": "amorphous Hf₂Si₂O₅N₂", "defect": "Sn in place of Si", "method": "These results are calculated by density functional theory, in the hybrid HSE06 unless a key names another functional. The film is modelled by 6 periodic cells, with no surface, which were chosen from 12 for a low energy, a wide gap and few dangling bonds. First the learned potential PET-MAD-S 1.6 quenched them from the melt at about 70 K/ps, with springs to keep hot anions from pairing. r²SCAN then aged each by keeping whichever of over 100 local disturbances lowered it, and r²SCAN+rVV10 relaxed it to zero stress. Plain r²SCAN then relaxed its atoms once more. Each site is a random Si atom of a cell. The film only relaxes about the defect, and isn't melted or annealed with it, so an impurity that was there during growth may be bonded otherwise. Our plane-wave PAW DFT code relaxed each charge at fixed volume and spin, first in r²SCAN (500 eV) from distorted starts and from the neighbouring charges' structures, and then in HSE06 (450 eV) from the best of those, at Γ. Spin–orbit coupling and zero-point motion are left out. Charged cells have Kumagai and Oba's correction, and vertical levels that of Gake et al., both in our own code, with the film's dielectric constants from perturbation theory in r²SCAN, at Γ in one to three of its cells.", "known_error": "In our tests, mostly on vacancies, H and main-group guests in oxides and nitrides, a site's thermodynamic level in HSE06 moved by 0.05 eV in VASP at the same structures (root mean square), by 0.2 in a cell four times as large, and by 0.2 with 60% more starts, which moved a mean of six sites by 0.1. Most hardly moved, and a few by 1 eV or more. Those starts moved HSE06's vertical levels by 0.4 eV, and formation energies in both HSE06 and r²SCAN by 0.2, apart from two sites in Si₃N₄. Where we compared them, HSE06's gaps of such cells lay from about 1.5 eV under measured ones (SiO₂ and AlN) to about 1 over (Nb₂O₅), so whether a level near an edge is in a real film's gap isn't settled.", "check_against_measurements": "We found no measured level of an identified defect in an amorphous nitride. In HSE06, eleven vertical levels in amorphous oxides were 0.9 eV from measured absorption, photoemission and detrapping energies (root mean square), which misses our bar of 0.6, though an absorption also has the attraction that these leave out. The error in a change was 1.2 eV, against 2.1 for predicting none. HSE06's thermodynamic levels in two silicate glasses failed against redox potentials in melts: under 80% of pairs were in order, and changes were worse than predicting none. A melt compensates each charge and these cells don't, and the errors follow the defect's charge, by about 1 eV for each unit.", "definitions": "A level is the Fermi level at which two relaxed charges are equal in energy, whatever barrier lies between them. A vertical level keeps the atoms of its first charge, and has no attraction between electron and hole. Each method's edges are its own highest filled and lowest empty levels of the same cell with nothing added. They can be tail states, and they and the film's own traps can lie on the miscoordinated atoms that a fast quench leaves. U is the level at which a charge gains an electron less that at which it loses one. It is given only at sites where every carrier is on or beside the defect, and the spin on the Sn changes in both steps with no bond between anions made or broken, so its mean needn't be the difference of the mean levels. A carrier counts as spread if under about half of it lies in a sphere of 15 atoms' volume. So small a cell can't hold a shallow, hydrogen-like state. A state with no unpaired electron is spin-restricted. Each method has its own state of each charge, which is the lowest that it found, except that one with a spread carrier has to be 0.7 eV lower to count, and one with a carrier trapped elsewhere 0.5 eV. Charges that weren't tried can be lower, as the film itself can trap further carriers. A bond is any contact within 0.45 Å of the covalent radii's sum that no third atom bridges at over 80°. Formation energies have the Fermi level at the method's own valence edge, and exchange atoms with grey Sn and Si. They leave out what the glass itself gained, where undoing the defect shows a gain. If the Sn held all the change, its formal valence would be the charge plus 4. An atom's spin or share is that in its Voronoi cell.", "charges_tried": ["+1", "0", "−1", "−2"], "site": "5 of 6", "place_angstrom": [8.38, 10.25, 2.23], "bonds_of_the_Si_that_was_there_in_r2scan": "O at 1.58, O at 1.61, O at 1.66, O at 1.66 Å", "the_host_cells_atoms_by_number_of_bonds_in_r2scan": {"Hf": {"4": 2, "5": 2, "6": 10, "7": 6}, "N": {"3": 11, "4": 8, "5": 1}, "O": {"2": 23, "3": 24, "4": 3}, "Si": {"4": 20}}, "structure_before_relaxing_made_from_the_r2scan_host": {"lattice_angstrom": [[10.618, -0.481, -0.106], [-0.513, 11.614, -0.284], [-0.089, -0.256, 11.61]], "positions_angstrom": {"Hf1": [6.09, 10.87, 4.7], "Hf2": [5.88, 0.7, 11.68], "Hf3": [9.76, 3.67, 6.21], "Hf4": [1.76, 4.45, 9.17], "Hf5": [2.47, 8.96, 8.69], "Hf6": [9.91, 1.91, 2.24], "Hf7": [1.46, 0.13, 4.27], "Hf8": [2.86, 9.08, 4.97], "Hf9": [1.27, 7.53, 0.09], "Hf10": [4.61, 1.4, 3.72], "Hf11": [6.99, 8.47, 8.68], "Hf12": [1.08, 6.0, 3.4], "Hf13": [9.9, 6.25, 8.95], "Hf14": [1.81, 0.58, 9.73], "Hf15": [5.32, -0.4, 8.41], "Hf16": [8.43, -0.03, 9.3], "Hf17": [5.89, 6.72, 4.88], "Hf18": [1.42, 6.44, 6.51], "Hf19": [10.07, 9.62, 10.82], "Hf20": [10.38, 9.17, 7.0], "N21": [6.14, 7.63, 6.65], "N22": [10.36, 0.13, 10.39], "N23": [6.43, 0.44, 9.86], "N24": [4.68, 5.22, 5.79], "N25": [2.71, 1.22, 2.49], "N26": [1.7, 9.86, 3.48], "N27": [3.56, 3.17, 3.98], "N28": [1.33, 4.07, 2.5], "N29": [8.08, 9.82, 10.1], "N30": [0.23, 5.09, 7.69], "N31": [3.77, 3.9, 9.77], "N32": [4.62, 10.05, 6.0], "N33": [8.84, 2.13, 9.4], "N34": [4.44, 7.88, 3.98], "N35": [3.41, 7.6, 6.94], "N36": [6.13, 10.68, 0.53], "N37": [3.26, 1.52, 11.28], "N38": [-0.24, 3.24, 0.46], "N39": [10.15, 5.33, 4.83], "N40": [0.63, 1.97, 3.83], "O41": [10.26, 7.29, 3.1], "O42": [2.8, 5.41, 7.72], "O43": [8.35, 2.83, 2.98], "O44": [2.47, 7.1, 2.05], "O45": [5.02, 6.34, 1.87], "O46": [7.47, 2.22, 0.49], "O47": [5.77, 5.27, 11.04], "O48": [8.82, 7.84, 8.15], "O49": [6.4, 3.51, 9.19], "O50": [4.63, 1.17, 7.47], "O51": [4.69, 9.06, 8.51], "O52": [9.15, 0.14, 1.98], "O53": [9.87, 9.94, 2.9], "O54": [4.3, 8.8, 1.39], "O55": [5.83, 2.0, 2.27], "O56": [2.04, 4.97, 5.07], "O57": [7.78, 6.66, 4.2], "O58": [4.47, 3.91, 0.88], "O59": [8.12, 3.71, 7.21], "O60": [2.02, 1.0, 7.81], "O61": [5.23, 5.86, 8.55], "O62": [1.74, 7.43, 4.76], "O63": [2.45, 8.1, 10.43], "O64": [8.56, 4.93, 9.47], "O65": [5.99, 1.1, 5.02], "O66": [6.79, 4.5, 1.77], "O67": [2.13, 4.4, -0.09], "O68": [7.2, 9.95, 3.24], "O69": [10.13, 1.73, 6.39], "O70": [0.36, 5.96, 1.21], "O71": [8.37, 9.26, 0.91], "O72": [1.72, 9.71, 6.63], "O73": [3.01, 10.9, 9.09], "O74": [3.08, 0.7, 5.34], "O75": [7.27, -1.31, 8.09], "O76": [9.26, 10.97, 7.5], "O77": [0.87, 5.91, 10.16], "O78": [10.39, 10.8, 5.43], "O79": [0.55, 10.12, 9.12], "O80": [3.05, 3.07, 6.58], "O81": [-0.44, 8.03, 10.62], "O82": [4.67, 10.92, 3.02], "O83": [0.99, 2.65, 9.65], "O84": [9.69, 7.99, 5.55], "O85": [0.76, 7.8, 7.92], "O86": [1.76, -0.21, 0.22], "O87": [0.51, 9.14, 1.12], "O88": [6.41, 8.04, 10.59], "O89": [8.33, -0.1, 5.69], "O90": [3.76, 11.34, 0.65], "Si91": [7.13, 2.93, 1.91], "Si92": [9.35, 6.81, 4.5], "Si93": [3.2, 1.47, 6.83], "Si94": [5.55, 5.13, 0.95], "Si95": [10.17, 1.83, 10.39], "Si96": [4.04, 7.54, 2.38], "Si97": [0.35, 9.21, 2.73], "Si98": [4.81, 8.63, 6.88], "Si99": [9.75, 0.18, 6.35], "Si100": [8.0, 3.52, 8.86], "Si101": [7.07, 9.29, 11.37], "Si102": [0.84, 4.42, 0.93], "Si103": [4.27, 6.06, 7.24], "Si104": [4.78, 10.32, 1.49], "Si105": [3.4, 3.22, 11.27], "Si106": [2.08, 2.71, 3.21], "Si107": [3.43, 4.12, 5.36], "Si108": [5.3, 4.61, 9.61], "Si109": [2.92, 0.67, 0.92], "Sn110": [8.38, 10.25, 2.23]}}, "gap_in_hse06_ev": 4.62, "gap_in_r2scan_ev": 3.65, "levels": [{"charges": "+1/0", "above_valence_edge_in_hse06_ev": 0.47, "below_conduction_edge_in_hse06_ev": 4.15, "above_valence_edge_in_r2scan_ev": -0.05, "notes_on_hse06": ["Here a carrier lies mainly on the film's atoms beyond the defect's first neighbours at charge +1, in a trap that the film has anyway or that the defect made."]}, {"charges": "0/−1", "above_valence_edge_in_hse06_ev": 2.95, "below_conduction_edge_in_hse06_ev": 1.67, "above_valence_edge_in_r2scan_ev": 2.19}, {"charges": "−1/−2", "above_valence_edge_in_hse06_ev": 1.44, "below_conduction_edge_in_hse06_ev": 3.18, "above_valence_edge_in_r2scan_ev": 0.88}, {"charges": "0/−2", "above_valence_edge_in_hse06_ev": 2.19, "below_conduction_edge_in_hse06_ev": 2.43, "above_valence_edge_in_r2scan_ev": 1.54}], "vertical_levels": [{"from_charge": "−1", "to_charge": "0", "above_valence_edge_in_hse06_ev": 1.09, "below_conduction_edge_in_hse06_ev": 3.53}, {"from_charge": "−1", "to_charge": "−2", "above_valence_edge_in_hse06_ev": 3.74, "below_conduction_edge_in_hse06_ev": 0.88}], "u_by_charge_in_hse06_ev": {"−1": -1.5}, "states_in_hse06": [{"charge": "+1", "unpaired_electrons": 1, "carriers": "some trapped elsewhere in the film", "lowest_of_the_charges_tried_at_fermi_levels": "below 0.47 eV", "formation_energy_in_r2scan_ev": 4.05, "correction_included_in_hse06_ev": 0.28, "bonds_of_the_added_Sn": "O at 1.91, O at 1.93, O at 2.04, O at 2.04, N at 2.45 Å", "atoms_with_most_spin": [{"atom": "N40", "spin": 0.71, "from_the_added_atom_angstrom": 4.0, "bonds": "Si at 1.77, Hf at 2.12, Hf at 2.16 Å"}, {"atom": "N25", "spin": 0.2, "from_the_added_atom_angstrom": 5.0, "bonds": "Si at 1.72, Si at 1.77, Hf at 2.34, Hf at 2.50 Å"}], "other_minima": [{"uncorrected_energy_over_this_in_hse06_ev": 0.14, "unpaired_electrons": 1}], "unpaired_electrons_tried_in_either_method": [1], "starts": {"HSE06": 3, "r²SCAN": 22}, "largest_force_ev_per_angstrom": 0.013, "relaxed_positions_of_atoms_that_moved_over_0.15_angstrom": {"Hf1": [6.22, 11.06, 5.09], "Hf5": [2.29, 8.97, 8.69], "Hf6": [9.97, 2.04, 2.2], "Hf7": [1.59, 0.02, 4.18], "Hf11": [6.76, 7.84, 8.95], "Hf16": [8.36, -0.06, 9.12], "Hf19": [9.91, 9.59, 10.81], "Hf20": [10.44, 9.27, 6.86], "N21": [5.94, 7.41, 6.72], "N22": [10.29, 0.03, 10.3], "N23": [6.43, 0.22, 9.96], "N29": [7.87, 9.63, 9.86], "N35": [3.4, 7.7, 7.15], "N36": [6.24, 10.67, 0.79], "O46": [7.32, 2.36, 0.44], "O48": [8.49, 7.34, 8.26], "O50": [4.53, 1.28, 7.53], "O51": [5.19, 9.18, 8.49], "O52": [9.35, 0.31, 1.75], "O61": [5.33, 5.91, 8.68], "O64": [8.68, 4.76, 9.64], "O65": [6.06, 1.26, 5.12], "O66": [6.7, 4.53, 1.93], "O68": [6.85, 9.69, 3.65], "O69": [10.22, 1.8, 6.22], "O71": [8.46, 9.31, 0.69], "O75": [7.15, -0.29, 7.41], "O76": [9.14, 10.97, 7.24], "O78": [10.58, 10.88, 5.4], "O82": [4.59, 10.99, 3.14], "O88": [6.28, 7.92, 10.9], "O89": [8.68, 0.03, 5.05], "Si99": [9.84, 0.24, 6.13], "Si103": [4.41, 6.17, 7.27], "Si104": [4.77, 10.34, 1.65], "Sn110": [8.08, 10.39, 2.37]}}, {"charge": "0", "unpaired_electrons": 0, "lowest_of_the_charges_tried_at_fermi_levels": "above 0.47 eV and below 2.19 eV", "formation_energy_in_r2scan_ev": 4.0, "bonds_of_the_added_Sn": "O at 1.91, O at 1.93, O at 2.04, O at 2.04, N at 2.39 Å", "unpaired_electrons_tried_in_either_method": [0], "starts": {"HSE06": 1, "r²SCAN": 13}, "largest_force_ev_per_angstrom": 0.042, "relaxed_positions_of_atoms_that_moved_over_0.15_angstrom": {"Hf1": [6.22, 11.08, 5.08], "Hf5": [2.3, 8.96, 8.7], "Hf6": [9.99, 2.05, 2.29], "Hf7": [1.48, 0.13, 4.12], "Hf11": [6.77, 7.85, 8.93], "Hf16": [8.36, -0.06, 9.12], "Hf20": [10.44, 9.26, 6.85], "N21": [5.93, 7.4, 6.71], "N22": [10.29, 0.02, 10.3], "N23": [6.43, 0.21, 9.95], "N29": [7.88, 9.62, 9.85], "N35": [3.41, 7.7, 7.16], "N36": [6.25, 10.65, 0.78], "O42": [2.94, 5.44, 7.78], "O46": [7.31, 2.37, 0.43], "O47": [5.86, 5.16, 11.09], "O48": [8.5, 7.31, 8.25], "O50": [4.51, 1.27, 7.51], "O51": [5.21, 9.19, 8.47], "O52": [9.34, 0.34, 1.75], "O61": [5.34, 5.91, 8.68], "O64": [8.71, 4.75, 9.65], "O65": [6.03, 1.25, 5.09], "O66": [6.7, 4.51, 1.93], "O68": [6.86, 9.71, 3.65], "O71": [8.47, 9.3, 0.67], "O75": [7.15, -0.25, 7.4], "O76": [9.11, 10.88, 7.25], "O78": [10.58, 10.87, 5.42], "O88": [6.29, 7.91, 10.88], "O89": [8.67, 0.06, 5.08], "Si99": [9.83, 0.22, 6.17], "Si103": [4.42, 6.17, 7.27], "Sn110": [8.05, 10.41, 2.33]}}, {"charge": "−1", "unpaired_electrons": 1, "carriers": "on or beside the defect", "formation_energy_in_r2scan_ev": 6.19, "correction_included_in_hse06_ev": 0.0, "bonds_of_the_added_Sn": "O at 1.99, O at 2.07, O at 2.10, O at 2.28 Å", "atoms_with_most_spin": [{"atom": "Sn110", "spin": 0.41}, {"atom": "O52", "spin": 0.17, "from_the_added_atom_angstrom": 2.3, "bonds": "Hf at 1.99, Hf at 2.16, Sn at 2.28 Å"}, {"atom": "O68", "spin": 0.16, "from_the_added_atom_angstrom": 2.0, "bonds": "Sn at 1.99, Hf at 2.04 Å"}], "other_minima": [{"uncorrected_energy_over_this_in_hse06_ev": 0.1, "unpaired_electrons": 1}], "unpaired_electrons_tried_in_either_method": [1], "starts": {"HSE06": 2, "r²SCAN": 17}, "largest_force_ev_per_angstrom": 0.048, "relaxed_positions_of_atoms_that_moved_over_0.15_angstrom": {"Hf1": [6.24, 11.05, 5.07], "Hf5": [2.29, 9.01, 8.7], "Hf6": [10.08, 1.78, 2.07], "Hf11": [6.81, 7.93, 8.93], "Hf15": [5.3, -0.27, 8.29], "Hf16": [8.34, -0.03, 9.11], "Hf19": [9.8, 9.86, 11.05], "N21": [5.95, 7.42, 6.71], "N22": [10.3, 0.09, 10.2], "N23": [6.4, 0.26, 9.87], "N29": [7.85, 9.71, 9.93], "N35": [3.42, 7.7, 7.16], "O42": [2.95, 5.45, 7.77], "O43": [8.39, 2.54, 2.74], "O46": [7.26, 2.28, 0.3], "O47": [5.89, 5.15, 11.11], "O48": [8.57, 7.5, 8.23], "O50": [4.56, 1.32, 7.45], "O51": [5.22, 9.2, 8.47], "O52": [9.97, -0.02, 1.24], "O53": [9.93, 9.96, 3.06], "O61": [5.35, 5.94, 8.69], "O68": [6.89, 9.63, 3.75], "O75": [7.16, -0.3, 7.39], "O76": [9.12, 10.89, 7.28], "O78": [10.6, 10.88, 5.47], "O79": [0.52, 10.16, 8.97], "O88": [6.3, 7.88, 10.85], "O89": [8.68, 0.09, 5.17], "Si99": [9.87, 0.23, 6.22], "Si103": [4.43, 6.18, 7.27], "Sn110": [8.05, 10.55, 2.42]}}, {"charge": "−2", "unpaired_electrons": 0, "carriers": "on or beside the defect", "lowest_of_the_charges_tried_at_fermi_levels": "above 2.19 eV", "formation_energy_in_r2scan_ev": 7.07, "correction_included_in_hse06_ev": 0.18, "bonds_of_the_added_Sn": "O at 2.06, O at 2.15, O at 2.19 Å", "unpaired_electrons_tried_in_either_method": [0, 2], "starts": {"HSE06": 1, "r²SCAN": 40}, "largest_force_ev_per_angstrom": 0.036, "relaxed_positions_of_atoms_that_moved_over_0.15_angstrom": {"Hf1": [6.24, 10.93, 5.14], "Hf3": [9.98, 3.6, 6.2], "Hf5": [2.32, 9.03, 8.71], "Hf6": [10.16, 2.14, 2.45], "Hf7": [1.15, 0.21, 3.94], "Hf10": [4.59, 1.27, 3.83], "Hf11": [6.83, 7.93, 8.92], "Hf15": [5.26, -0.21, 8.32], "Hf16": [8.32, 0.01, 9.11], "Hf17": [6.09, 7.21, 4.82], "Hf18": [1.68, 6.47, 6.6], "Hf20": [10.43, 9.18, 6.84], "N21": [5.92, 7.5, 6.88], "N24": [4.79, 5.33, 5.85], "N25": [2.57, 1.31, 2.49], "N27": [3.74, 3.21, 4.02], "N29": [7.83, 9.7, 9.77], "N30": [0.44, 5.07, 7.68], "N31": [3.9, 3.84, 9.82], "N32": [4.49, 10.08, 6.12], "N35": [3.4, 7.71, 7.23], "N39": [10.22, 5.21, 4.77], "N40": [0.8, 2.32, 4.22], "O41": [10.37, 7.18, 3.13], "O42": [3.05, 5.45, 7.83], "O43": [8.31, 2.54, 2.93], "O46": [7.3, 2.22, 0.43], "O47": [5.94, 5.09, 11.15], "O48": [8.57, 7.4, 8.24], "O49": [6.5, 3.55, 9.08], "O50": [4.48, 1.31, 7.43], "O51": [5.09, 9.26, 8.59], "O52": [10.25, 0.22, 2.3], "O53": [9.8, 9.7, 3.17], "O55": [5.77, 1.82, 2.26], "O56": [2.21, 5.08, 5.04], "O57": [7.85, 6.51, 4.14], "O59": [8.36, 3.77, 7.24], "O61": [5.4, 5.95, 8.77], "O64": [8.75, 4.8, 9.61], "O66": [6.75, 4.36, 1.94], "O68": [6.78, 9.05, 4.66], "O69": [10.1, 1.67, 6.64], "O71": [8.5, 9.62, 0.61], "O75": [7.14, -0.27, 7.41], "O76": [9.11, 10.79, 7.3], "O77": [1.05, 5.93, 10.13], "O78": [10.57, 10.87, 5.42], "O88": [6.46, 7.89, 10.9], "O89": [8.68, 0.01, 5.17], "Si91": [7.06, 2.76, 1.94], "Si93": [3.06, 1.53, 6.72], "Si98": [4.77, 8.73, 7.06], "Si103": [4.55, 6.21, 7.29], "Si106": [2.21, 2.83, 3.35], "Si107": [3.6, 4.2, 5.39], "Si108": [5.42, 4.56, 9.69], "Sn110": [8.06, 10.58, 2.53]}}]}